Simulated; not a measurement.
{"formula": "La2ZrRh4As3", "space_group": "P-4m2", "property": "orbital make-up of the electronic states", "method": {"name": "r²SCAN, with Löwdin's projections of the states", "program": "our DFT code", "known_error": "In our tests on 61 crystals, our DFT code and VASP agreed within 0.05 eV on a centre and 1 point on a share nine times in ten, but another choice of orbitals often changes a share by 10 to 60% of itself, and typically moves a centre by 0.1 eV, or by 0.3 for an early metal's d and 0.7 for a metal's p."}, "notes": ["Our DFT code projects the states on free atoms' orbitals, made orthogonal by Löwdin's method, and our own script averages over energy, so counts and shares are approximate.", "A shell's centre is the mean energy of the middle 80% of its filled states, over all its element's atoms, and its marks are the means around their 10% and 90% points. Its count includes its share of the bonds, so a formally empty shell has one too.", "Energies are from the Fermi level, and states are counted down to −12 eV, or −17 for La 5d, Zr 4d, As 4s and As 4p. A shell may have gaps between its marks, so its centre is a mean and needn't be a level. Weight in a distant band can pull a mark far out, and the centre too.", "Densities of states are of both spins, and are converged to about 5%, except beside narrow peaks and in dips. Those at the Fermi level are averaged over about 0.1 eV, so beside a steep edge they take in its tail.", "The rest of the states lies in shells that aren't named, such as most elements' outer s, or in no orbital, as between the atoms. Most metals' empty p shells aren't projected on, so their neighbours' counts and shares take in part of that weight.", "The d shell of La is wide enough to take in part of the neighbours' states, so its weight in the filled states and at the Fermi level can be too high.", "The f shell of La is empty in the free atom, so its count is mixed in from other states, and its weight in the filled states and at the Fermi level depends much on the projection."], "values": {"filled_shells": {"La 5d": {"electrons_per_atom": 2.2, "centre_eV": -2.68, "lower_mark_eV": null, "upper_mark_eV": -0.4}, "La 4f": {"electrons_per_atom": 0.2, "centre_eV": -2.01, "lower_mark_eV": -4.8, "upper_mark_eV": -0.3}, "Zr 4d": {"electrons_per_atom": 3.0, "centre_eV": -2.77, "lower_mark_eV": -5.9, "upper_mark_eV": -0.3}, "Rh 4d": {"electrons_per_atom": 8.3, "centre_eV": -2.9, "lower_mark_eV": -4.9, "upper_mark_eV": -1.3}, "As 4s": {"electrons_per_atom": 1.5, "centre_eV": -11.92, "lower_mark_eV": -12.2, "upper_mark_eV": -8.2}, "As 4p": {"electrons_per_atom": 3.5, "centre_eV": -4.22, "lower_mark_eV": -5.7, "upper_mark_eV": -1.0}}, "states_at_the_fermi_level_per_eV_per_atom": 0.6, "mean_states_per_eV_per_atom_in_ranges_from_the_fermi_level": {"−1.5 to 0 eV": 0.61, "−0.3 to 0 eV": 0.56, "0 to 0.3 eV": 0.46, "0 to 1.5 eV": 0.52}, "shares_at_the_fermi_level_percent": {"Rh 4d": 38, "La 5d": 21, "Zr 4d": 16, "As 4p": 15, "La 4f": 3, "As 4s": 1, "the rest": 6}, "states_at_the_fermi_level_per_eV_per_atom_of_its_element": {"La 5d": 0.62, "La 4f": 0.089, "Zr 4d": 0.97, "Rh 4d": 0.57, "As 4s": 0.014, "As 4p": 0.29}}, "structure": {"cell": {"a": 4.163, "c": 11.057}, "sites": [["La", "2g", 0, 0.5, 0.2695], ["Zr", "1a", 0, 0, 0], ["Rh", "1c", 0.5, 0.5, 0.5], ["Rh", "1d", 0, 0, 0.5], ["Rh", "2g", 0, 0.5, 0.856], ["As", "1b", 0.5, 0.5, 0], ["As", "2g", 0, 0.5, 0.6315]], "relaxed_in": "r²SCAN", "starting_structure": "a calculated one from the Alexandria database"}, "ground_state": {"method": "r²SCAN", "program": "our DFT code", "energy_above_hull_meV_per_atom": 112, "magnetic_order": "none"}, "notes_on_the_results": {"notes": ["Part of La 5d lies far down, among the s bands, which pull its lower mark down to −7.7 eV, so that isn't given as a value.", "Within 1.5 eV of the Fermi level the density of states, per eV and atom and averaged over about 0.1 eV, is highest (0.93) at −0.95 eV. Within 1.5 eV of the Fermi level it is lowest (0.30) at +1.05 eV."]}, "run_times": {"this_property": ["Our DFT code, r²SCAN single point with density of states (10 atoms, 324 k-points, 1,536-point k-mesh for the density of states): 43 s on 16 vCPUs (AMD EPYC)."]}}